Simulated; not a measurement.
{"formula": "AuRhTe2", "space_group": "R-3m", "property": "Mössbauer parameters", "of": {"nucleus": "197Au"}, "method": {"name": "r²SCAN+rVV10", "program": "dft", "known_error": "Those of linear gold(I) were 11 to 38% too small, and those of square-planar gold(III) up to 1.9 mm/s off, most of all where the measured one is near zero."}, "notes": ["Spin–orbit coupling is left out, which can move the gradients at and beside Au and Te. In our tests it moved some heavy elements' by next to nothing, and Bi's in Bi₂Se₃ by over half.", "The line was fitted to shifts from −1.47 to +2.45 mm/s, so one outside that range may be further off."], "structure": {"cell": {"a": 3.962, "c": 23.414}, "sites": [["Au", "3a", 0, 0, 0], ["Rh", "3b", 0, 0, 0.5], ["Te", "6c", 0, 0, 0.11]], "relaxed_in": "r²SCAN+rVV10", "starting_structure": "a calculated one from the Alexandria database"}, "values": {"sites": {"Au": {"isomer_shift_mm_per_s": null, "quadrupole_splitting_mm_per_s": -4.51, "Vzz_1e21_V_per_m2": -42.5, "asymmetry": 0, "Vzz_axis": "along c (towards a neighbouring Te)"}}}, "ground_state": {"method": "r²SCAN+rVV10", "program": "dft", "energy_above_hull_meV_per_atom": 136, "magnetic_order": "none"}, "notes_on_the_results": {"notes": ["The parameters are for atoms at rest. Velocities are for the γ ray of 77.3 keV. The splitting has the sign of eQVzz, for the ground level's tabulated quadrupole moment Q of +547 mb (Stone, IAEA, INDC(NDS)-0833, 2021).", "At Au the isomer shift comes out as +2.57 mm/s.", "By Löwdin's projections in the DFT code, Au's d orbitals hold 9.77 electrons, and dxy + dx²−y² − (dxz + dyz)/2 − dz² is +0.18, with z along the axis of Vzz. These counts move charge from anions to cations, so they compare only between sites with like neighbours, and to about 0.03 electron. A positive imbalance makes Vzz more positive, but uneven p orbitals, which aren't counted, often outweigh it.", "The isomer shift is against a source in Pt, from the density at the nucleus by a straight line that is fitted to the measured shifts of 12 sites. It misses those by nearly a fifth of their range, so the shift isn't given as a value.", "The remaining notes are on the crystal's structure and ground state.", "Spin–orbit coupling takes the ground state's density of states at the Fermi level from 0.15 to 0.19 per eV per atom."]}, "run_times": {"this_property": ["r²SCAN+rVV10 single point with electric field gradients (4 atoms, 10,800 k-points): 93 s on 4 vCPUs (Intel Xeon).", "r²SCAN+rVV10 single point with electric field gradients on a coarser k-mesh as a check (4 atoms, 4,624 k-points): 38 s on 4 vCPUs (Intel Xeon).", "r²SCAN+rVV10 single point (4 atoms, 2,646 k-points): 10 s on 16 vCPUs (AMD EPYC).", "Together these used 11 vCPU-minutes."]}}